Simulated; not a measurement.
{"formula": "KCuNpS3", "space_group": "Cmcm", "property": "band gap", "method": {"name": "HSE06, without phonons or spin–orbit coupling", "program": "dft", "known_error": "We have no test on such magnets, and in our tests on four magnetic dioxides of actinides HSE06 missed the measured gap by 0.3 eV on average."}, "notes": ["The least direct gap is taken within one spin.", "HSE06's band edges were sought on its k-mesh, at points where the ground state's bands lie at or near their edges, and where its own levels pointed to a narrower gap. So a place that symmetry doesn't fix is usually taken from those bands, and is only rough.", "Spin–orbit coupling, which is left out, splits a partly filled f shell, and may change this gap markedly.", "Coordinates of k are in the reciprocal axes of the conventional cell.", "The remaining notes are on the crystal's structure and ground state.", "A partly filled 5f shell has several states in r²SCAN, and a calculation can end in one that is up to 0.1 eV per atom above the lowest, with another gap and another ranking of the magnetic orders.", "The ground state's moments on neptunium are the spins alone, without the orbital moments that spin–orbit coupling brings. The real moments on neptunium, and their order, may be quite different, or they may vanish.", "r²SCAN puts the filled 5f levels of neptunium too high and the empty ones too low, so the real gap may be much wider than r²SCAN's.", "r²SCAN can choose the wrong magnetic order, or give one to a crystal that really has none."], "caution": "The crystal's structure or ground state is in some doubt; see the notes after the results.", "structure": {"cell": {"a": 3.982, "b": 13.916, "c": 10.31}, "sites": [["K", "4c", 0, 0.2569, 0.25], ["Cu", "4c", 0, 0.5329, 0.25], ["Np", "4a", 0, 0, 0], ["S", "4c", 0, 0.939, 0.25], ["S", "8f", 0, 0.3768, 0.5644]], "relaxed_in": "r²SCAN", "starting_structure": "a measured one from the Crystallography Open Database"}, "values": {"band_gap_eV": 1.98, "gap_type": "indirect, but nearly direct", "valence_top_at": "zone-boundary point k = (0.5, 0.5, 0)", "conduction_bottom_at": "near k = (0.34, 0.44, 0)", "least_direct_gap_eV": 2.0, "least_direct_gap_at": "zone-boundary point k = (0.5, 0.5, 0)", "band_gap_with_spin_orbit_eV": null}, "ground_state": {"method": "r²SCAN", "program": "dft", "energy_above_hull_meV_per_atom": 0, "band_gap_eV": 0.93, "band_gap_with_spin_orbit_eV": 0.85, "magnetic_order": "ferromagnetic", "kind_of_order_is_decided_in_this_method": false}, "notes_on_the_results": {"notes": ["At their nearest, the two edges' k-points lie 0.25 Å⁻¹ apart.", "Both edges belong to the majority spin.", "HSE06 with spin–orbit coupling isn't set up here for magnets. The change that the coupling makes in r²SCAN would leave a gap of 1.90 eV, but what it does to this partly filled shell there needn't hold in HSE06.", "The remaining notes are on the crystal's structure and ground state.", "The magnetic order is undecided, since the states that were compared may fill their orbitals differently.", "An earlier run with moments ended about 31 meV per atom below the ground state that is given, in a state of the electrons that the final runs didn't find again. So the crystal's energy is probably too high by about that, and the differences between its magnetic orders are in doubt."]}, "run_times": {"this_property": ["HSE06 single point with band energies, 2 runs (12 atoms, 24 k-points, bands at 6 k-points, spin-polarised): 3.6 to 4.6 min each on 16 vCPUs (AMD EPYC).", "PBEsol+U single point, 2 runs (12 atoms, 12 k-points, spin-polarised): 11 to 27 s each on 4 vCPUs (AMD EPYC).", "PBEsol+U search for the lowest filling of the orbitals (12 atoms, 12 k-points, spin-polarised, light settings): 2.3 min on 4 vCPUs (AMD EPYC).", "Together these used 2.4 vCPU-hours."]}}